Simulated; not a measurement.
{"property": "adsorption energy", "adsorbate": "SiH(NMe2)3", "adsorbate_name": "tris(dimethylamino)silane", "adsorbate_formula": "C6H19N3Si", "surface": "bare bixbyite In₂O₃(111)", "series": ["Adsorption of SiH(NMe2)3 on bare oxides, changing the oxide", "Adsorption of SiH(NMe2)3 on bixbyite In₂O₃(111), changing how the surface is ended"], "definition": "The energy of the slab with one adsorbate, less those of the relaxed clean slab and the free adsorbate, so that a negative one means binding. It has no zero-point, thermal or spin–orbit term.", "method": "Plane-wave PAW DFT, with a dipole correction and Gaussian smearing of 0.01 eV, extrapolated to none. r²SCAN+rVV10 relaxed the slabs at a cutoff of 570 eV with the Γ point. rev-vdW-DF2, RPBE-D3, HSE06-D3 and ωB97M-V are self-consistent single points on those structures, at 510 eV (570 for ωB97M-V). D3 is the dftd3 library's, with zero damping for RPBE and Becke–Johnson damping for HSE06. The free adsorbate is in a box, at Γ, relaxed from a conformer that the learned potential OrbMol chose. The DFT code's cutoffs are the middle of a smooth edge, and its single points have its search for lower electronic states. The slab's runs have no spin, and that with the adsorbate was tested for a magnetic state.", "slab": "The slab was cut from the bulk crystal, with 3 trilayers, of which the lowest is held. Its back is bare and relaxed. Its cell has 72 O and 48 In, and one adsorbate on one side, which is 0.56 per nm².", "search": "The learned potential PET-MAD with D3 and another learned potential proposed poses from 240 starts and 48 further moves. DFT took a few steps in 13 trials, and went on to relax 5. The search was for the whole molecule, and didn't look for its reactions, whose products may lie much lower. Starts were put in contact, so a barrier may lie between the gas and a structure here.", "known_errors": "Against 25 measured energies of small molecules on bare MgO, TiO₂ and ZnO, r²SCAN+rVV10 passed our check. It missed them by 0.12 eV on average (20% of their mean), always binding too strongly, and changes between like cases by 0.08 eV (23%). The other methods' errors in the energies were 9% in rev-vdW-DF2, 17% in RPBE-D3, 24% in HSE06-D3 and 19% in ωB97M-V. None of those adsorbates had Si, so this case counts as unchecked. In 76 adsorptions of molecules on silicon and, less often, its oxide and nitride, mostly weak ones, the mean differences from our values corrected to CCSD(T) were 8% (0.05 eV) for r²SCAN+rVV10, 10% for rev-vdW-DF2, 12% for ωB97M-V, 15% for RPBE-D3 and 17% for HSE06-D3. In 70 random cases, two searches that were at least as thorough as this one differed by over 0.05 eV in five (by up to 1.2 eV, or about 50%), and in a sixth only one of them found a minimum with the molecule whole. So a lower structure is missed in a few per cent or more. In 25 cases, 1.3 to 2 times the area moved the energy by 0.02 eV on average (1%), and 0.19 at most. In 27 cases on nine crystalline faces, a slab half as thick again moved it by 0.01 eV on average (1%) and 0.08 at most, but on rutile TiO₂(110) the thickness moved it by up to 0.3 eV (12%).", "doubts": ["Some of these results are doubtful; see the notes after them."], "adsorption_energy_eV": {"r²SCAN+rVV10": -1.76, "rev-vdW-DF2": -1.33, "RPBE-D3": -1.24, "HSE06-D3": -1.76, "ωB97M-V": -1.85}, "agreement": "The 5 functionals agree on the sign. They span 0.61 eV, or 35% of r²SCAN+rVV10's value.", "lower_product_from_another_start": {"about": "So in r²SCAN+rVV10 the whole adsorbate is at best metastable. The barrier to this wasn't calculated and may be high, and other products may lie lower.", "mesh": "This state may have a partly filled band, so it and the clean slab also had single points with a Γ-centred 3×3 mesh. Those raise its energy in r²SCAN+rVV10 by 0.88 eV (18% of the first value), and give the values here. A rise from filling a band belongs to this coverage, and would be smaller for a more dilute adsorbate.", "binding": "It is split into C6H18N3Si (bonded to the surface's In and O) and H (bonded to the surface's O). Within the adsorbate 1 Si–H bond opened.", "energy_from_the_same_zero_eV": {"r²SCAN+rVV10": -3.98, "rev-vdW-DF2": -3.96, "RPBE-D3": -3.62, "HSE06-D3": null, "ωB97M-V": null}, "why_null": {"HSE06-D3": "It was run only on the first mesh, which is too coarse for this state.", "ωB97M-V": "This state may have a partly filled band, which a hybrid with full exchange at long range doesn't suit."}, "the_same_on_the_first_mesh_which_is_too_coarse_eV": {"r²SCAN+rVV10": -4.86, "rev-vdW-DF2": -4.85, "RPBE-D3": -4.5, "HSE06-D3": -4.79, "ωB97M-V": null}}, "log10_of_the_desorption_rate_per_s": {"about": "Only an estimate, which takes the binding energy for the barrier. Its prefactor of 1e16 per second is assumed, and could be off by two or three powers of ten. Each 0.1 eV of error in the energy is about another, and r²SCAN+rVV10 mostly binds too strongly, so the true rate is probably higher, and may lie outside the range. A reaction may come first.", "150 °C": {"r²SCAN+rVV10": -5, "range_over_the_functionals": [-6, 1]}, "300 °C": {"r²SCAN+rVV10": 1, "range_over_the_functionals": [0, 5]}}, "in_r²SCAN+rVV10": {"geometry": {"about": "A bond here is a distance within 0.4 Å of the sum of two covalent radii, or 0.3 Å with H.", "binding": "1 of its N is bonded to 1 In of the surface.", "bonds_to_the_surface": {"adsorbate N (which had bonds to 2 C and 1 Si) to surface In (which had bonds to 5 O)": {"ang": [2.44], "bond_index_ICOBI": [0.28]}}, "height_of_its_lowest_N_over_the_outermost_O_ang": 1.21, "its_most_changed_bonds_free_and_adsorbed_ang": {"Si–N": [[1.718, 1.78], [1.713, 1.767], [1.716, 1.705]], "C–N": [[1.447, 1.487], [1.449, 1.484], [1.448, 1.481], [1.446, 1.478]]}, "angles_free_and_adsorbed_deg": {"at its bonded N": [[112.7, 121.9, 122.7], [106.4, 108.2, 114.3]]}, "largest_move_in_the_slab_but_for_H_ang": {"In": 0.1}, "shortest_distance_to_its_periodic_images_ang": 7.24}, "parts_of_the_energy_eV": {"straining_the_slab": 0.22, "straining_the_adsorbate": 0.67, "joining_the_two_in_those_shapes": -2.65}, "rVV10's_term_within_the_whole_eV": -0.77, "bader_charges_e": {"net_on_the_adsorbate's_atoms": 0.15, "at_its_closest_bonds_before_and_after": {"adsorbate N (which had bonds to 2 C and 1 Si)": [-1.53, -1.47], "surface In (which had bonds to 5 O)": [1.9, 1.93]}}, "dipole_of_the_free_adsorbate_debye": 0.69, "shift_of_the_vacuum_level_on_adsorption_eV": -1.12, "other_relaxed_structures_on_the_first_mesh": [{"binding": "2 of its N are each bonded to 1 In of the surface; its Si is bonded to 1 O of the surface.", "closest_bonds": ["adsorbate N (which had bonds to 2 C and 1 Si) to surface In (which had bonds to 5 O), 2.28 Å", "adsorbate N (which had bonds to 2 C and 1 Si) to surface In (which had bonds to 5 O), 2.31 Å"], "energy_from_the_same_zero_eV": -1.72}], "structure": {"about": "In Å, from the slab's nearest atom, with z along the outward normal.", "cell_ang": [[14.324, 0.0, 0.0], [-7.162, 12.405, 0.0], [0.0, 0.0, 29.0]], "adsorbate": ["Si -1.79 1.03 3.01", "H -0.70 0.38 2.24", "C -3.11 -1.22 2.89", "N -3.30 0.22 2.57", "C -4.61 0.65 3.09", "H -3.89 -1.80 2.40", "H -3.15 -1.40 3.97", "H -2.14 -1.56 2.52", "H -4.79 1.69 2.86", "H -4.71 0.46 4.16", "H -5.39 0.06 2.59", "C -0.30 3.19 3.00", "N -1.68 2.77 2.64", "C -2.64 3.62 3.41", "H 0.44 2.53 2.54", "H -0.14 3.16 4.09", "H -0.13 4.21 2.66", "H -2.54 3.45 4.48", "H -3.65 3.41 3.07", "H -2.43 4.66 3.18", "C -0.01 0.27 4.99", "N -1.35 0.70 4.62", "C -2.22 0.89 5.77", "H 0.60 0.11 4.10", "H -0.05 -0.67 5.55", "H 0.49 1.01 5.62", "H -1.79 1.62 6.47", "H -3.20 1.26 5.47", "H -2.36 -0.05 6.32"], "nearest_atoms_of_the_slab": ["In 0.00 0.00 0.00", "O -4.00 2.55 0.77", "O -2.25 5.50 0.90", "In -2.14 3.38 0.32", "O -4.03 -1.54 -0.11", "In -3.84 0.56 0.07", "O -1.73 1.17 -0.12", "O -4.03 -4.10 0.86", "In 1.82 3.52 0.36", "O 1.66 5.58 1.00", "O -0.18 4.03 -0.27", "In -2.43 -3.05 -0.01", "In -0.28 6.20 0.46", "O -0.55 -2.13 0.01", "O 1.73 -0.85 0.85", "O 3.29 2.38 1.36", "In -5.70 -3.04 0.21", "O -7.54 2.26 1.35", "In -5.93 3.16 0.21", "O -5.93 0.98 -0.50", "In -7.79 0.39 0.37", "O -5.59 5.16 1.01", "O 1.40 1.59 -0.50", "In -4.08 6.52 0.48", "O -7.22 -1.61 -0.26"]}}, "orbital_levels_from_the_vacuum_eV": {"about": "A thin slab's edges differ from a thick crystal's, and may be those of either face. An empty level within 1.2 eV of the vacuum is left out.", "r²SCAN+rVV10": {"clean_slab_over_the_whole_zone": {"highest_filled": -6.5, "lowest_empty": -5.09}, "free_adsorbate": {"highest_filled": -4.91}, "with_the_adsorbate_on_the_mesh": {"highest_filled": -5.38, "lowest_empty": -3.94, "shares_of_those_on_the_adsorbate": [0.0, 0.03]}}, "HSE06": {"clean_slab_over_the_whole_zone": {"highest_filled": -7.18, "lowest_empty": -4.79}, "free_adsorbate": {"highest_filled": -5.6}, "with_the_adsorbate_on_the_mesh": {"highest_filled": -6.08, "lowest_empty": -3.66, "shares_of_those_on_the_adsorbate": [0.0, 0.03]}}}, "notes_on_the_results": {"doubts": ["In the product from another start the highest filled level lies on the slab, and in HSE06 is 1.9 eV above that of the clean one, when both are counted from the vacuum on the slab's far side. That is close to the clean one's gap on the relaxations' mesh (2.4 eV), given that a transfer of charge also shifts the bands. So electrons have probably gone into the slab's conduction band. That energy may then depend more than usual on the coverage and the functional, and a self-trapped state, which could be lower, wasn't searched for."]}, "runs_below": "They are those on the slab with its adsorbate, and any that ran out of memory. The references' had like inputs, and are left out with their warnings. The first steps were stopped after six on purpose, which the DFT code can call a failure.", "run_times": ["relaxations with a learned potential, and not DFT (149 atoms): 62 s on one shared H100.", "search for poses with the learned potential PET-MAD-S 1.6.0 and D3 (149 atoms): 2,113 s on 16 vCPUs (AMD EPYC).", "r²SCAN+rVV10 first steps from several poses in the DFT code, 4 runs (149 atoms): 278 to 1,427 s each on 8 vCPUs (AMD EPYC, Intel Xeon).", "r²SCAN+rVV10 relaxation, 5 runs (149 atoms): 69 to 1,591 s each on 8 vCPUs (AMD EPYC, Intel Xeon).", "r²SCAN+rVV10 single point, 4 runs (149 atoms): 163 to 524 s each on 16 vCPUs (Intel Xeon).", "rev-vdW-DF2 and RPBE single points, 2 runs (149 atoms): 53 to 138 s each on 8 vCPUs (AMD EPYC, Intel Xeon).", "HSE06 single point, 2 runs (149 atoms): 560 to 1,086 s each on 8 vCPUs (AMD EPYC, Intel Xeon).", "run in the DFT code that needed more memory, 2 runs: 382 to 386 s each on 8 vCPUs (AMD EPYC).", "ωB97M-V single point, 2 runs (149 atoms): 1,553 to 1,952 s each on 16 vCPUs (Intel Xeon).", "rev-vdW-DF2 single point (149 atoms): 124 s on 16 vCPUs (AMD EPYC).", "RPBE single point (149 atoms): 101 s on 16 vCPUs (Intel Xeon)."]}